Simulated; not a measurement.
{"formula": "Be3Mn4Si3O12S", "space_group": "P-43n", "property": "relaxed structure and ground state", "method": {"name": "PBE+U (U = 3.9 eV on Mn)", "program": "dft", "in_general": "The crystal is relaxed with density functional theory in a plane-wave PAW code, using PBE+U, with spin. That is PBE, a GGA functional, with Dudarev's U of 2.4 eV on V, 2.8 eV on Cr, 3.9 eV on Mn, 3.5 eV on Fe, 3.32 eV on Co, 6.2 eV on Ni, 4.38 eV on Mo and 6.2 eV on W. DFT starts from a learned potential's guess (PET-MAD or PET-OMat) where that lies near the starting structure, and from the starting structure too where the guess goes far. A few collinear magnetic orders are tried wherever a moment survives, and the relaxation keeps the starting symmetry unless such an order, or an order of the orbitals, lowers it. All this is at 0 K, for perfectly ordered crystals, without zero-point energy, spin–orbit coupling or long-range dispersion forces. Each U acts on the metal's d orbitals, made orthogonal to its neighbours' orbitals. The values are those that Wang et al. use (2021, Sci. Rep. 11, 15496), but we refitted V's, Cr's and Fe's to measured enthalpies, since theirs act on other orbitals and are too strong on these. With a U the d electrons can settle in several states. So where a magnetic ion's electrons have a choice of orbitals, or a magnet has little or no gap, the DFT code searches for the lowest state within the cell. Where its orbitals have less symmetry than the crystal, the atoms are free to follow.", "caveats": ["The reference energies of O₂, F₂, Cl₂ and each metal with a U, and most values of U, were fitted to measured formation enthalpies, which may have included this crystal's."]}, "values": {"volume_Å3_per_atom": 12.82, "density_g_per_cm3": 3.13, "formation_energy_eV_per_atom": -2.691, "band_gap_eV": 3.63, "least_direct_gap_eV": 3.63, "magnetic_order": "antiferromagnetic", "net_spin_moment_μB_per_formula_unit": 0.0, "largest_atomic_spin_moment_μB": 4.13}, "structure": {"cell": {"a": 8.385}, "sites": [["Be", "6c", 0.25, 0.5, 0], ["Mn", "8e", 0.1711, 0.1711, 0.1711], ["Si", "6d", 0.25, 0, 0.5], ["O", "24i", 0.082, 0.3585, 0.6416], ["S", "2a", 0, 0, 0]], "relaxed_in": "PBE+U (U = 3.9 eV on Mn)", "starting_structure": "a calculated one from the Materials Project", "before_relaxation": {"space_group": "P-43n", "cell": {"a": 8.387}, "sites": [["Be", "6c", 0.25, 0.5, 0], ["Mn", "8e", 0.1713, 0.1713, 0.1713], ["Si", "6d", 0.25, 0, 0.5], ["O", "24i", 0.0818, 0.3583, 0.6416], ["S", "2a", 0, 0, 0]]}}, "notes_on_the_results": {"notes": ["Relaxed Be₃Mn₄Si₃O₁₂S: space group P-43n, 46 atoms in the primitive cell, 12.82 Å³ per atom, 3.13 g/cm³", "Neighbours: Be has 4 O at 1.65 Å [BeO₄ tetrahedron]. Mn has 3 O at 2.10 Å and 1 S at 2.48 Å [MnO₃S tetrahedron, angles 103 to 116°]. Si has 4 O at 1.65 Å [SiO₄ tetrahedron]. O has 1 Si at 1.65 Å, 1 Be at 1.65 Å and 1 Mn at 2.10 Å. S has 4 Mn at 2.48 Å. The shortest Be–Si distance is 2.96 Å, Be–Mn 3.18 Å and Mn–Si 3.18 Å.", "Formation energy: −2.691 eV per atom, from hcp Be (space group P6_3/mmc), Mn's fitted energy, Si (space group Fd-3m), O₂'s fitted energy and orthorhombic S₈ (space group Fddd).", "Magnetism: antiferromagnetic, with no net moment. Spins are opposed in 2/3 of the Mn–Mn pairs at 4.06 Å and in 2/3 at 4.59 Å. The spins form alternating (100) layers, 1.3 to 2.9 Å apart. The moments within atomic spheres, whose radii are about 0.4 of each atom's shortest bond and so grow with it, are Mn ±4.13 μB.", "This is the lowest state found from 22 collinear starts. On the structure relaxed from parallel spins, rougher runs with fewer k-points give the states these energies in meV per Mn, by the share of Mn–Mn pairs that are opposed: this order (2/3 at 4.06 Å, 2/3 at 4.59 Å and 2/3 at 6.22 Å), −13.3; 2/3 at 4.06 Å, 2/3 at 4.59 Å and 1/3 at 6.22 Å, −13.2; 2/3 at 4.06 Å, half at 4.59 Å and 2/3 at 6.22 Å, −13.1; 2/3 at 4.06 Å, half at 4.59 Å and 1/3 at 6.22 Å, −12.9; parallel, 0. With the full k-points, and relaxed only where that promised a gain, this state lies 13.3 meV per Mn below parallel spins. Relaxing this order promised next to no gain, so its structure is the one to which the parallel start relaxed. The list leaves out further states, from −12.8 up.", "Occupations of the d shells' natural orbitals, out of 1 for each spin, with U = 3.9 eV on Mn: Mn, majority 1.00 × 3, 0.99 × 2 and minority 0.06 × 3, 0.02 × 2.", "Band gap (PBE+U): 3.63 eV, direct, at Γ."]}, "run_times": {"this_calculation": ["The learned potential PET-OMat, first guess at the structure, which DFT may not use (46 atoms): 10 s on 4 vCPUs (Intel Xeon).", "PBE+U single point, 5 runs (46 atoms, spin-polarised): from 23 s to 34 s (both of those: 3×3×3 k-mesh, light settings) on 4 vCPUs, summing to 2.5 min.", "PBE+U single point, 22 runs (spin-polarised): from 14 s (92 atoms, 8 k-points, light settings) to 2.6 min (46 atoms, 5×5×5 k-mesh) on 16 vCPUs, summing to 12 min.", "PBE+U relaxation (46 atoms, 3×3×3 k-mesh, spin-polarised, 6 steps): 27 s on 16 vCPUs (Intel Xeon).", "PBE+U single point with band energies, 2 runs (46 atoms, 5×5×5 k-mesh, spin-polarised): 89 s (bands at 7 k-points) and 2.7 min (bands at 71 k-points) on 16 vCPUs (Intel Xeon).", "Together these used 4.5 vCPU-hours."]}}